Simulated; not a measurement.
{"property": "adsorption energy", "adsorbate": "benzotriazole", "adsorbate_name": "benzotriazole", "adsorbate_formula": "C6H5N3", "surface": "bare cubic TaN(100), distorted", "series": ["Adsorption of aromatic rings on bare cubic TaN(100), distorted, changing the ring", "Adsorption of benzotriazole on the bare (100) faces of cubic nitrides and carbides, changing the compound"], "definition": "The energy of the slab with one adsorbate, less those of the relaxed clean slab and the free adsorbate, so that a negative one means binding. It has no zero-point, thermal or spin–orbit term.", "method": "Plane-wave PAW DFT, with a dipole correction and Gaussian smearing of 0.2 eV, extrapolated to none. r²SCAN+rVV10 relaxed the slabs at a cutoff of 570 eV with a Γ-centred 3×3 mesh. rev-vdW-DF2 and vdW-DF2 each relaxed the lowest structure and its references again, with no search of its own (so a looser form may be lower in it) and with the slab scaled to its own lattice, at 510 eV (570 for vdW-DF2). The free adsorbate is in a box, at Γ with 0.01 eV of smearing, relaxed from a conformer that the learned potential OrbMol chose. The DFT code's cutoffs are the middle of a smooth edge, and its single points have its search for lower electronic states. The slab's runs have no spin.", "slab": "The slab was cut from the bulk crystal, with 3 atomic layers. The lowest is held at the bulk's places. The best arrangements from annealing with the learned potential PET-MAD-S were at most 0.01 eV lower in DFT. Its cell has 48 Ta and 48 N, and one adsorbate on one side, which is 0.65 per nm².", "search": "The learned potential PET-MAD with D3 and another learned potential proposed poses from 240 starts and 64 further moves. DFT took a few steps in 10 trials, and went on to relax 3. The search was for the whole molecule, and didn't look for its reactions, whose products may lie much lower. Starts were put in contact, so a barrier may lie between the gas and a structure here.", "known_errors": "Against 5 measured energies of small molecules on RuO₂, IrO₂ and TiN, r²SCAN+rVV10 failed our check. It missed them by 0.47 eV on average (41% of their mean), mostly binding too strongly. The other methods' errors in the energies were 31% in rev-vdW-DF2, 17% in vdW-DF2 and 36% in RPBE. Against the RPA on its own structures, on Cu, Ru, Mo and TiN, r²SCAN+rVV10 bound molecules more strongly by 0.42 eV on average (44%, in 38 cases), and atoms and radicals by 0.45 eV (12%, in 17). rev-vdW-DF2 did so by 21% and 13%. In 70 random cases, two searches that were at least as thorough as this one differed by over 0.05 eV in five (by up to 1.2 eV, or about 50%), and in a sixth only one of them found a minimum with the molecule whole. So a lower structure is missed in a few per cent or more. In 25 cases, 1.3 to 2 times the area moved the energy by 0.02 eV on average (1%), and 0.19 at most. On ten metallic faces two more held layers moved CO's and O's energies by 0.06 eV on average (2%), and by 0.13 at most. ", "notes": ["Real cubic TaN has vacancies. This perfect, thin slab distorts, which lifts one top N in four and lowers the energy by about 0.17 eV for each top Ta. That pattern is this cell's, not a measured one, and an adsorbate can change it.", "The energies here count from a higher, metastable form."], "adsorption_energy_eV": {"r²SCAN+rVV10": -2.67, "rev-vdW-DF2": -2.29, "vdW-DF2": -1.93}, "agreement": "The 3 functionals agree on the sign. They span 0.74 eV, or 28% of r²SCAN+rVV10's value.", "log10_of_the_desorption_rate_per_s": {"about": "Only an estimate, which takes the binding energy for the barrier. Its prefactor of 1e16 per second is assumed, and could be off by two or three powers of ten. Each 0.1 eV of error in the energy is about another, and r²SCAN+rVV10 mostly binds too strongly, so the true rate is probably higher, and may lie outside the range. A reaction may come first.", "150 °C": {"r²SCAN+rVV10": -16, "range_over_the_functionals": [-16, -7]}, "300 °C": {"r²SCAN+rVV10": -7, "range_over_the_functionals": [-7, -1]}}, "in_r²SCAN+rVV10": {"geometry": {"about": "A bond here is a distance within 0.4 Å of the sum of two covalent radii, or 0.3 Å with H.", "binding": "3 of its N are each bonded to 1 Ta of the surface.", "bonds_to_the_surface": {"adsorbate N (which had bonds to 2 N) to surface Ta (which had 5 N among its neighbours)": {"ang": [2.11], "bond_index_ICOBI": [0.73]}, "adsorbate N (which had bonds to 1 C and 1 N) to surface Ta (which had 5 N among its neighbours)": {"ang": [2.17], "bond_index_ICOBI": [0.62]}, "adsorbate N (which had bonds to 1 C, 1 H and 1 N) to surface Ta (which had 5 N among its neighbours)": {"ang": [2.48], "bond_index_ICOBI": [0.32]}}, "height_of_its_lowest_N_over_the_outermost_N_ang": 1.71, "its_most_changed_bonds_free_and_adsorbed_ang": {"N–N": [[1.359, 1.514], [1.288, 1.439]], "C–N": [[1.358, 1.434], [1.376, 1.372]], "C–C": [[1.409, 1.392], [1.382, 1.399], [1.394, 1.378], [1.38, 1.393]]}, "largest_move_in_the_slab_but_for_H_ang": {"N": 0.41}, "shortest_distance_to_its_periodic_images_ang": 7.23}, "parts_of_the_energy_eV": {"straining_the_slab": 0.81, "straining_the_adsorbate": 1.25, "joining_the_two_in_those_shapes": -4.73}, "rVV10's_term_within_the_whole_eV": -0.67, "bader_charges_e": {"net_on_the_adsorbate's_atoms": -1.05, "at_its_closest_bonds_before_and_after": {"adsorbate N (which had bonds to 2 N)": [-0.05, -0.46], "adsorbate N (which had bonds to 1 C and 1 N)": [-0.53, -0.87], "adsorbate N (which had bonds to 1 C, 1 H and 1 N)": [-0.84, -0.84], "surface Ta (which had 5 N among its neighbours)": [1.81, 2.01]}}, "dipole_of_the_free_adsorbate_debye": 4.06, "work_function_clean_and_covered_eV": [3.35, 3.31], "d_band_centre_of_the_clean_site_from_the_fermi_level_eV": {"Ta": 0.54}, "other_relaxed_structures": [{"binding": "2 of its N are each bonded to 1 Ta of the surface; 2 of its C are each bonded to 1 Ta of the surface.", "closest_bonds": ["adsorbate N (which had bonds to 2 N) to surface Ta (which had 5 N among its neighbours), 2.28 Å", "adsorbate C (which had bonds to 2 C and 1 H) to surface Ta (which had 5 N among its neighbours), 2.35 Å"], "energy_from_the_same_zero_eV": -2.63}], "structure": {"about": "In Å, from the slab's nearest atom, with z along the outward normal.", "cell_ang": [[12.409, 0.0, 0.0], [0.0, 12.409, 0.0], [0.0, 0.0, 26.0]], "adsorbate": ["C 3.32 -3.94 3.71", "C 4.21 -2.89 3.87", "C 3.89 -1.61 3.38", "C 2.66 -1.45 2.78", "N 2.13 -0.28 2.13", "N 0.68 -0.64 1.89", "N 0.59 -2.07 2.00", "C 1.74 -2.49 2.63", "C 2.08 -3.77 3.09", "H 3.58 -4.92 4.08", "H 5.16 -3.05 4.36", "H 4.58 -0.79 3.46", "H 2.12 0.53 2.74", "H 1.39 -4.59 2.98"], "nearest_atoms_of_the_slab": ["Ta 0.00 0.00 0.00", "Ta 0.01 -2.86 0.05", "Ta 3.20 0.15 -0.07", "N 1.73 -1.50 -0.25", "N -1.64 -1.44 0.30", "N 1.59 1.67 0.01", "N 1.62 -4.57 -0.01", "Ta 3.29 -3.15 -0.14", "N 4.70 -1.49 0.15", "N 4.71 1.63 0.59", "N 4.75 -4.61 0.52", "N -1.47 1.65 0.19", "N -1.44 -4.55 0.21", "Ta -0.07 -6.23 -0.11"]}}, "as_the_other_functionals_relaxed_it": {"rev-vdW-DF2": {"lattice_longer_by_percent": 0.4, "bond_from_its_N_to_Ta_ang": 2.13}, "vdW-DF2": {"lattice_longer_by_percent": 2.9, "bond_from_its_N_to_Ta_ang": 2.13, "clean_slab's_largest_move_from_r²SCAN+rVV10's_scaled_one_ang": 0.5, "note": "Relaxed again without the adsorbate, its slab ended 0.05 eV below its first form in this functional, and its energies count from that lower one."}}, "orbital_levels_from_the_vacuum_eV": {"about": "An empty level within 1.2 eV of the vacuum is left out.", "r²SCAN+rVV10": {"free_adsorbate": {"highest_filled": -6.32, "lowest_empty": -2.14}}}, "runs_below": "They are those on the slab with its adsorbate, and any that ran out of memory. The references' had like inputs, and are left out with their warnings. The first steps were stopped after six on purpose, which the DFT code can call a failure.", "run_times": ["run in the DFT code that needed more memory, 14 runs: 126 to 696 s each on 8 vCPUs (AMD EPYC, Intel Xeon).", "relaxations with a learned potential, and not DFT (110 atoms): 37 s on one shared H100.", "search for poses with the learned potential PET-MAD-S 1.6.0 and D3 (110 atoms): 1,596 s on 16 vCPUs (AMD EPYC).", "r²SCAN+rVV10 first steps from several poses in the DFT code, 3 runs (110 atoms): 1,174 to 4,023 s each on 16 vCPUs (Intel Xeon).", "r²SCAN+rVV10 relaxation, 3 runs (110 atoms): 1,212 to 2,601 s each on 16 vCPUs (AMD EPYC, Intel Xeon).", "r²SCAN+rVV10 single point, 2 runs (110 atoms): 573 to 993 s each on 16 vCPUs (AMD EPYC).", "rev-vdW-DF2 relaxation (110 atoms): 738 s on 16 vCPUs (Intel Xeon).", "rev-vdW-DF2 single point (110 atoms): 239 s on 16 vCPUs (Intel Xeon).", "vdW-DF2 relaxation (110 atoms): 1,018 s on 16 vCPUs (AMD EPYC).", "vdW-DF2 single point (110 atoms): 159 s on 16 vCPUs (AMD EPYC)."]}